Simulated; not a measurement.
{"formula": "Bi3SeCl7", "space_group": "P3m1", "property": "band gap", "method": {"name": "HSE06, without phonons or spin–orbit coupling, but for the values that name the coupling", "program": "dft", "known_error": "In our tests on 56 compounds of Tl, Pb or Bi, HSE06 without spin–orbit coupling missed the measured gap by 0.5 eV on average, and was usually too wide."}, "notes": ["The change that spin–orbit coupling makes to the gap is from HSE06 made self-consistent with it.", "In our tests on 16 gaps under 4 eV, HSE06 with the coupling was 0.2 eV narrower than measured on average, and it can be 1 eV narrower in an ionic crystal."], "structure": {"cell": {"a": 8.029, "c": 6.048}, "sites": [["Bi", "3d", 0.1632, 0.8368, 0], ["Se", "1a", 0, 0, 0.2746], ["Cl", "1b", "1/3", "2/3", 0.7179], ["Cl", "3d", 0.4957, 0.5043, 0.243], ["Cl", "3d", 0.8366, 0.1634, 0.7471]], "relaxed_in": "r²SCAN+rVV10", "starting_structure": "a calculated one from the Alexandria database"}, "values": {"band_gap_eV": 3.22, "gap_type": "indirect", "valence_top_at": "H", "conduction_bottom_at": "A", "least_direct_gap_eV": 3.51, "least_direct_gap_at": "A", "band_gap_with_spin_orbit_eV": 2.42, "least_direct_gap_with_spin_orbit_eV": 2.73}, "ground_state": {"method": "r²SCAN+rVV10", "program": "dft", "energy_above_hull_meV_per_atom": 40, "band_gap_eV": 2.73, "band_gap_with_spin_orbit_eV": 1.99, "magnetic_order": "none"}, "run_times": {"this_property": ["HSE06 single point with band energies, 2 runs (11 atoms): 11 s (12 k-points, bands at 3 k-points) and 22 s (36 k-points, bands at 2 k-points) on 16 vCPUs (AMD EPYC).", "HSE06+SOC single point with band energies (11 atoms, 12 k-points, bands at 3 k-points): 4.3 min on 16 vCPUs (Intel Xeon).", "Together these used 78 vCPU-minutes."]}}